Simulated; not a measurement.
{"formula": "K2Cu4Sc4S9", "space_group": "C2/m", "property": "relaxed structure and formation energy", "method": {"name": "r²SCAN", "program": "dft", "known_error": "On compounds other than oxides and halides in our tests, it missed measured formation enthalpies by 0.06 eV per atom and volumes by 1.6% on average. Its competing phases and elements may have used any of our builds. Put on one zero, their energies agreed within 0.13 meV per atom in nine of ten, but about one magnetic run in fifty ended in another state."}, "notes": ["A learned potential took the relaxation's first steps, and DFT finished it. No distortion of lower symmetry was looked for, except any that an order of spins or orbitals brings, so the crystal may be unstable against one.", "The hull is built from a list of measured and predicted phases of these elements, in the same method. Most of those were relaxed by a learned potential and then loosely by DFT, which in a few left the potential's cell as it was.", "In our tests the cohesive energies of 22 transition metals missed by 0.4 eV per atom on average, and a compound carries its elements' errors in proportion.", "A label such as Cu1 counts that element's sites, in the structure's order.", "The formation energy is relative to bcc K, fcc Cu, hcp Sc (ferromagnetic in r²SCAN, unlike the real metal; the moments lower that metal by about 40 meV per Sc atom) and orthorhombic S₈.", "Our list of phases has no other structure of this formula, so none was compared.", "r²SCAN puts Cu's and Ag's filled d levels too high, so such a compound's gap is typically 0.6 to 1.1 eV too narrow, and can close."], "values": {"formation_energy_eV_per_atom": -1.539, "energy_above_hull_meV_per_atom": 0, "cohesive_energy_eV_per_atom": 4.7, "band_gap_eV": 0.84, "gap_is_direct": false, "least_direct_gap_eV": 0.96, "density_g_per_cm3": 3.65, "volume_Å3_per_atom": 19.15, "magnetic_order": "none", "dimensions_of_bonding": 3, "is_polar": false, "nearest_neighbours_Å": {"Cu–S": 2.28, "Sc–S": 2.55, "K–S": 3.1}, "neighbours": {"K": "8 S at 3.10 to 3.63 Å and 2 Cu at 3.52 Å [1 more S at 4.24 Å]", "Cu1": "4 S (3 at 2.29 and 1 at 2.36 Å) and 4 Sc (2 at 3.09 and 2 at 3.16 Å) [CuS₄ tetrahedron, angles 106 to 118°]", "Cu2": "4 S (2 at 2.28, 1 at 2.32 and 1 at 2.42 Å), 1 Cu at 2.55 Å and 3 Sc (1 at 3.11 and 2 at 3.18 Å) [CuS₄ tetrahedron, angles 105 to 115°]", "Sc1": "6 S (4 at 2.58 and 2 at 2.64 Å) and 5 Cu (2 at 3.09, 1 at 3.11 and 2 at 3.18 Å) [ScS₆ octahedron, angles 85 to 94°]", "Sc2": "6 S at 2.55 to 2.72 Å and 2 Cu at 3.16 Å [ScS₆ octahedron, angles 80 to 97°]", "S1": "4 Sc at 2.72 Å and 2 K at 3.63 Å", "S2": "2 Cu at 2.28 Å (112° apart), 3 Sc (1 at 2.58 and 2 at 2.64 Å) and 1 K at 3.14 Å", "S3": "1 Cu at 2.29 Å, 3 Sc (2 at 2.58 and 1 at 2.67 Å) and 2 K at 3.15 Å", "S4": "2 Cu at 2.29 Å (112° apart), 2 Sc at 2.55 and 2.58 Å and 2 K at 3.10 Å", "S5": "3 Cu (1 at 2.32, 1 at 2.36 and 1 at 2.42 Å), 2 Sc at 2.58 Å and 2 K at 3.37 Å"}, "shortest_distances_of_other_pairs_Å": {"K–K": 3.79, "Sc–Sc": 3.79}, "lowest_mixture_of_other_formulas": [{"formula": "KCuSc2S4", "space_group": "Cmcm", "share_of_atoms": 0.632, "formation_energy_eV_per_atom": -1.763, "structure_is_from": "Alexandria"}, {"formula": "CuScS2", "space_group": "P3m1", "share_of_atoms": 0.21, "formation_energy_eV_per_atom": -1.493, "structure_is_from": "the Materials Project"}, {"formula": "KCu3S2", "space_group": "P-3m1", "share_of_atoms": 0.158, "formation_energy_eV_per_atom": -0.597, "structure_is_by_analogy": true}], "energy_above_that_mixture_meV_per_atom": -17}, "structure": {"cell": {"a": 13.378, "b": 3.791, "c": 15.227, "beta": 109.55}, "sites": [["K", "4i", 0.0313, 0, 0.7724], ["Cu", "4i", 0.2484, 0, 0.2302], ["Cu", "4i", 0.4317, 0, 0.5419], ["Sc", "4i", 0.2331, 0, 0.6046], ["Sc", "4i", 0.3463, 0, 0.9438], ["S", "2a", 0, 0, 0], ["S", "4i", 0.1445, 0, 0.4254], ["S", "4i", 0.2929, 0, 0.0975], ["S", "4i", 0.3502, 0, 0.7777], ["S", "4i", 0.3879, 0, 0.3742]], "relaxed_in": "r²SCAN", "before_relaxation": {"source": "a guess, made by putting other elements into another crystal's structure, and relaxing or resizing it with learned potentials", "space_group": "C2/m", "cell": {"a": 13.365, "b": 3.8, "c": 15.244, "beta": 109.51}, "sites": [["K", "4i", 0.0317, 0, 0.7738], ["Cu", "4i", 0.2476, 0, 0.23], ["Cu", "4i", 0.431, 0, 0.5411], ["Sc", "4i", 0.232, 0, 0.6042], ["Sc", "4i", 0.3468, 0, 0.9443], ["S", "2a", 0, 0, 0], ["S", "4i", 0.1445, 0, 0.4251], ["S", "4i", 0.2927, 0, 0.097], ["S", "4i", 0.3501, 0, 0.7778], ["S", "4i", 0.3881, 0, 0.3742]]}}, "notes_on_the_results": {"notes": ["Through its 4 S, Cu1 shares edges with 4 Sc, and corners with 4 Cu (Cu–S–Cu 112 to 150°) and 1 Sc. Through its 4 S, Cu2 shares edges with 1 Cu and 3 Sc, and corners with 4 Cu (Cu–S–Cu 112 to 150°) and 4 Sc. Through its 6 S, Sc1 shares edges with 5 Cu and 4 Sc, and corners with 4 Cu and 1 Sc (Sc–S–Sc 144°). Through its 6 S, Sc2 shares edges with 2 Cu and 5 Sc, and corners with 1 Cu and 3 Sc (Sc–S–Sc 144 to 180°). That count leaves out K.", "The KCu₃S₂ in the mixture lies 23 meV per atom below a measured form, which is in space group C2/m (COD 7221193).", "The relaxed crystal is itself among the listed phases, one built by analogy with a form of K₂Ho₄Cu₄S₉.", "No moments survive from a start with parallel spins.", "The band gap is indirect, from Γ to the zone-boundary point k = (1, 0, 0). The least direct gap lies at Γ. Here k is in the reciprocal axes of the conventional cell."]}, "run_times": {"relaxation_and_ground_state": ["The learned potential PET-MAD, first guess at the structure, which DFT may not use (19 atoms): 11 s on 4 vCPUs (AMD EPYC).", "r²SCAN single point (19 atoms, 36 k-points, spin-polarised): 16 s on 4 vCPUs (AMD EPYC).", "r²SCAN single point, 2 runs (19 atoms): 8 s (192 k-points) and 11 s (120 k-points) on 16 vCPUs.", "r²SCAN relaxation (19 atoms, 60 k-points, 5 steps): 8 s on 16 vCPUs (AMD EPYC).", "r²SCAN single point with band energies, 2 runs (19 atoms, 80 k-points): 6 s (bands at 26 k-points) and 25 s (bands at 137 k-points) on 16 vCPUs.", "Together these used 17 vCPU-minutes."]}}